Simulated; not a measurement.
{"formula": "Ba2SrV2O8", "space_group": "R-3m", "property": "orbital make-up of the electronic states", "method": {"name": "r²SCAN, with Löwdin's projections of the states", "program": "our DFT code", "known_error": "In our tests on 61 crystals, our DFT code and VASP agreed within 0.05 eV on a centre and 1 point on a share nine times in ten, but another choice of orbitals often changes a share by 10 to 60% of itself, and typically moves a centre by 0.1 eV, or by 0.3 for an early metal's d and 0.7 for a metal's p."}, "notes": ["Our DFT code projects the states on free atoms' orbitals, made orthogonal by Löwdin's method, and our own script averages over energy, so counts and shares are approximate.", "A shell's centre is the mean energy of the middle 80% of its filled states, over all its element's atoms, and its marks are the means around their 10% and 90% points. Its count includes its share of the bonds, so a formally empty shell has one too.", "What a shell has below the lowest energy that is counted, as in the 2s bands of N, O and F, is left out, so its count can be short.", "Energies are from the valence-band top, and states are counted down to −12 eV, or −17 for Ba 5p. A shell may have gaps between its marks, so its centre is a mean and needn't be a level. Weight in a distant band can pull a mark far out, and the centre too.", "The shares of the highest filled and the lowest empty state are means over any states that are degenerate with them. Those within 0.3 eV can differ, since a flatter band nearby can outweigh that state.", "The rest of the states lies in shells that aren't named, such as most elements' outer s, or in no orbital, as between the atoms. Most metals' empty p shells aren't projected on, so their neighbours' counts and shares take in part of that weight.", "The empty d shells of Ba and Sr are projected on for the shares, and not for the counts.", "The d shells of Ba and Sr are wide enough to take in part of the neighbours' states, so their weight in the filled states can be too high.", "These states are calculated without spin–orbit coupling, which would split Ba 5p.", "The remaining notes are on the crystal's structure and ground state.", "In our tests on thirteen oxides of pentavalent V, the gap in r²SCAN was from 13% narrower than the measured one to 30% wider, and more often wider."], "caution": "The crystal's structure or ground state is in some doubt; see the notes after the results.", "structure": {"cell": {"a": 5.742, "c": 21.05}, "sites": [["Ba", "6c", 0, 0, 0.2033], ["Sr", "3a", 0, 0, 0], ["V", "6c", 0, 0, 0.4037], ["O", "6c", 0, 0, 0.3237], ["O", "18h", 0.163, 0.837, 0.5694]], "relaxed_in": "r²SCAN", "starting_structure": "a calculated one from the Open Quantum Materials Database"}, "values": {"filled_shells": {"Ba 5p": {"electrons_per_atom": 5.9, "centre_eV": -10.06, "lower_mark_eV": -10.5, "upper_mark_eV": -9.0}, "V 3d": {"electrons_per_atom": 3.0, "centre_eV": -2.61, "lower_mark_eV": -3.1, "upper_mark_eV": -2.1}, "O 2p": {"electrons_per_atom": 5.0, "centre_eV": -1.56, "lower_mark_eV": -2.9, "upper_mark_eV": -0.3}}, "shares_within_0.3_eV_of_the_valence_band_top_percent": {"O 2p": 97, "Ba 5d": 1, "Sr 4d": 1, "the rest": 2}, "shares_within_0.3_eV_of_the_conduction_band_bottom_percent": {"V 3d": 68, "O 2p": 21, "Ba 5d": 6, "Sr 4d": 1, "the rest": 4}, "shares_of_the_highest_filled_state_percent": {"O 2p": 99, "the rest": 1}, "shares_of_the_lowest_empty_state_percent": {"V 3d": 68, "O 2p": 16, "Ba 5d": 10, "the rest": 6}}, "ground_state": {"method": "r²SCAN", "program": "our DFT code", "energy_above_hull_meV_per_atom": 16, "magnetic_order": "none"}, "notes_on_the_results": {"notes": ["The highest energy at which Ba 5p holds most of the states is −9.68 eV, and the next band begins 6.30 eV above that.", "The remaining notes are on the crystal's structure and ground state.", "Another structure of this formula, one from the Materials Project in space group R3m, lies 7 meV per atom below the crystal."]}, "run_times": {"this_property": ["Our DFT code, r²SCAN single point with density of states, 2 runs (13 atoms, 5×5×5 k-mesh, 12×12×12 k-mesh for the density of states): 19 s each on 16 vCPUs (AMD EPYC).", "Of these, the runs added for the analysis of the shells (methods run: r²SCAN) used 5.1 vCPU-minutes.", "Of these, the runs added for the analysis of the band edges (methods run: r²SCAN) used 5.1 vCPU-minutes.", "A calculation may also rest on runs that weren't added for it."]}}